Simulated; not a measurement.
{"formula": "BaPd2Ge", "space_group": "Cmcm", "property": "optical response and colour of a metal", "method": {"name": "r²SCAN", "program": "dft", "known_error": "In our tests on 21 metals, its reflectance near 633 nm missed the measured one by 4 percentage points in the median, but by 19 to 28 in copper, TiN and AuAl₂, and in an earlier test by 38 in VN."}, "notes": ["The spectrum is that of independent particles, without local fields or spin–orbit coupling. The free electrons' damping isn't calculated, but taken as 0.1 eV. The transitions between bands are smeared by 0.1 eV, and their lifetimes, which would smooth peaks and dips, are left out.", "A reflectance is a flat surface's at normal incidence, and the colour is that of its mirror reflection in daylight. They and ε are means over polarisations. The film is free-standing and has that mean ε, and the sunlight is AM1.5G. The sphere is far smaller than the wavelength, and a value for a range is a mean over photon energy. The dip is the lowest clear local minimum from 390 to 750 nm, and its place is only rough.", "The lowest plasmon is taken as the first energy at which ε₁ rises through zero with an ε₂ under 2, or under 5 if that zero is sharp. The strongest peak of energy loss can lie far higher. Over 8 eV ε₁ often grazes zero, so the plasmon can be many eV wide, and another zero could have counted. Its energy hasn't been tested against measurement."], "values": {"unscreened_plasma_energy_of_free_electrons_eV": 3.87, "least_unscreened_plasma_energy_over_polarisations_eV": 1.33, "polarisation_of_plasmon_and_onset": "along c", "lowest_plasmon_eV": 10.04, "interband_onset_eV": null, "reflectance_percent": {"450 nm": 42, "550 nm": 46, "633 nm": 48, "650 nm": 49}, "permittivity_at_633_nm": {"ε1": 1.9, "ε2": 11}, "dip_in_reflectance": {"wavelength_nm": 420, "reflectance_percent": 39}, "interband_ε2": {"0.5 eV": 31, "0.75 eV": 19, "1 eV": 20, "1.25 eV": 20, "1.5 eV": 13, "2 eV": 11, "3 eV": 9.6, "5 eV": 5.2}, "colour_CIELAB": {"L*": 74, "a*": 0, "b*": 6, "C*": 6}, "sunlight_absorbed_by_an_opaque_piece_percent": 48, "daylight_through_a_10_nm_film_percent": 38, "width_of_hyperbolic_range_eV": 0.33, "absorption_of_a_small_sphere_in_water_um2_per_um3": {"400 to 700 nm": 21, "700 to 1350 nm": 6.1}, "mean_interband_ε2_from_800_to_2500_nm": 20}, "structure": {"cell": {"a": 4.307, "b": 12.288, "c": 7.111}, "sites": [["Ba", "4c", 0, 0.07, 0.25], ["Pd", "8f", 0, 0.3143, 0.0581], ["Ge", "4c", 0, 0.7942, 0.25]], "relaxed_in": "r²SCAN", "starting_structure": "a calculated one from the Alexandria database"}, "ground_state": {"method": "r²SCAN", "program": "dft", "energy_above_hull_meV_per_atom": 55, "magnetic_order": "none"}, "notes_on_the_results": {"notes": ["The free electrons' plasma energy is 3.87 eV (4.5 along a, 1.3 along b and 4.8 along c). The plasmon is given for light polarised along c, where the crystal conducts best. That polarisation's ε₁ first rises through zero at 1.76 eV, but with an ε₂ of 11 that is too damped to count as a plasmon. The lowest zero that is sharp, or has little loss, is the plasmon at 10.04 eV.", "For light polarised along c, the ε₂ of the transitions between bands is already over 1 at 0.3 eV, the lowest energy that is looked at, so no onset is given. A clear window, in which it stays under 1 just above the plasmon, is looked for only where the plasmon lies under 5 eV.", "At 633 nm, by axis, ε is −7.1 + 9.6i along a, 11 + 9.9i along b and 1.6 + 15i along c. Depending on the polarisation, it reflects 61% along a, 38% along b and 47% along c, a contrast of 24 points by the unrounded values.", "The absorption of a small sphere of it in water has no strong, clear peak between 0.5 and 5 eV, but rises to 76 μm² per μm³ by 5 eV. The sphere's plasmon needs ε₁ near −3.5 and a small ε₂.", "From 0.60 eV to 0.93 eV the crystal is hyperbolic: ε₁ is negative for one polarisation and positive for another, and in both larger in size than ε₂. The loss matters least at 0.76 eV, where ε is −13 + 30i along a, 12 + 6.7i along b and −38 + 31i along c. Its lower end is set by the negative ε₁, and just beyond it ε is −55 + 56i along c. Its upper end is set by the negative ε₁, and just beyond it ε is −21 + 21i along c.", "The remaining notes are on the crystal's structure and ground state.", "Another structure of this formula, one from Alexandria in space group Pmmn, lies 32 meV per atom below the crystal."]}, "run_times": {"this_property": ["r²SCAN single point with independent-particle optics (8 atoms, 324 k-points, 144 bands, k·p interpolation between the k-points): 3.1 min on 4 vCPUs (Intel Xeon)."]}}